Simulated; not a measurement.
{"formula": "ZrPd2Si2", "space_group": "Cmc2_1", "property": "Bader charges", "method": {"name": "r²SCAN, with Bader's analysis of the density", "program": "our DFT code", "known_error": "In our tests on over 100 crystals, our DFT code's and VASP's mean charges of an element differed by 0.01 e in the median, and by about 0.3 e at most, in perchlorates, where our DFT code's match a calculation with all the electrons."}, "notes": ["Sites are numbered by element in the order of the structure's list, and are given only where an element's atoms differ by 0.05 e or more.", "A Bader charge is not an oxidation state: in a salt it's usually smaller, and in an alloy it also counts how the atoms share the space.", "Our own script averages the atoms' charges, and gives any maximum of the density on a bond between two like atoms of a non-metal or metalloid to those atoms.", "Electrons between the atoms, as in an electride, count as an atom's unless the density has a maximum there."], "caution": "The crystal's structure or ground state is in some doubt; see the notes after the results.", "structure": {"cell": {"a": 3.839, "b": 11.235, "c": 7.341}, "sites": [["Zr", "4a", 0, 0.0901, 0], ["Pd", "4a", 0, 0.1843, 0.3849], ["Pd", "4a", 0, 0.3824, 0.1467], ["Si", "4a", 0, 0.2492, 0.6939], ["Si", "4a", 0, 0.4466, 0.8219]], "relaxed_in": "r²SCAN", "starting_structure": "a calculated one from the Alexandria database"}, "values": {"mean_charges_e": {"Zr": 1.64, "Pd": -0.87, "Si": 0.05}, "charges_of_unlike_sites_e": {"Si1": 0.08, "Si2": 0.01}, "mean_basin_volumes_Å3": {"Zr": 14.8, "Pd": 17.9, "Si": 14.2}}, "ground_state": {"method": "r²SCAN", "program": "our DFT code", "energy_above_hull_meV_per_atom": 23, "magnetic_order": "none"}, "notes_on_the_results": {"notes": ["The remaining notes are on the crystal's structure and ground state.", "Another structure of this formula, one built by analogy with a form of ZrNi₂Si₂, in space group I4/mmm, lies 8 meV per atom below the crystal."]}, "run_times": {"this_property": ["Our DFT code, r²SCAN single point with Bader charges (10 atoms, 540 k-points): 81 s on 4 vCPUs (Intel Xeon)."]}}